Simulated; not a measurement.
{"formula": "SrCa2F7", "space_group": "C2/m", "property": "refractive index and optical absorption", "method": {"name": "r²SCAN by independent particles, moved to HSE06's gap, without excitons, local fields, phonons or spin–orbit coupling", "program": "dft", "known_error": "We have no test on magnets, and in our tests on 54 other crystals with direct gaps over 1.2 eV, it missed the refractive index measured below the gap by 3% on average."}, "notes": ["In a magnet one shift for all transitions is crude, and those within an ion's own shell, which colour many such crystals, are missing.", "The onsets share the error of HSE06's gap. We have no test on such magnets, and in our tests on 44 magnetic insulators of 3d metals HSE06 missed the measured gap by 0.7 eV on average.", "The remaining notes are on the crystal's structure and ground state.", "Where the moments lie on non-metals, the gap in r²SCAN can be far narrower than a hybrid functional's.", "r²SCAN can choose the wrong magnetic order, or give one to a crystal that really has none."], "caution": "The crystal's structure or ground state is in some doubt; see the notes after the results.", "structure": {"cell": {"a": 6.816, "b": 3.944, "c": 10.935, "beta": 93.51}, "sites": [["Sr", "2a", 0, 0, 0], ["Ca", "4i", 0.3635, 0, 0.2996], ["F", "2d", 0, 0.5, 0.5], ["F", "4i", 0.022, 0, 0.2304], ["F", "4i", 0.2908, 0, 0.6395], ["F", "4i", 0.3418, 0, 0.084]], "relaxed_in": "r²SCAN", "starting_structure": "a calculated one from the Alexandria database"}, "values": {"refractive_index_at_long_wavelengths": 1.64, "electronic_permittivity": 2.76, "refractive_index_at_589_nm": 1.8, "refractive_index_at_589_nm_by_polarisation": {"at 47° from a": 1.45, "along b": 1.45, "at 43° from c": 2.51}, "birefringence_at_long_wavelengths": 0.585, "birefringence_at_589_nm": 1.052, "abbe_number": 2.8, "onset_of_direct_absorption_at_1_per_μm_eV": 2.85, "onset_above_band_gap_eV": 0.0, "onset_of_direct_absorption_at_10_per_μm_eV": 2.86, "direct_absorption_at_589_nm_per_μm": 0, "efficiency_of_an_ideal_solar_cell_0.5_μm_thick_by_direct_absorption_percent": 6.5}, "ground_state": {"method": "r²SCAN", "program": "dft", "energy_above_hull_meV_per_atom": 70, "magnetic_order": "antiferromagnetic", "kind_of_order_is_decided_in_this_method": false}, "notes_on_the_results": {"notes": ["Every transition is moved up by 1.15 eV, which makes the least direct gap 2.85 eV, as in HSE06. That is also its band gap.", "The transition across r²SCAN's least direct gap is weak: its Kane energy 2|p|²/m is 0.72 eV, as a mean over polarisations. No transition at that point up to 3.0 eV higher has a mean Kane energy of 1 eV. But absorption is strong just above that gap, so the transition across the least direct gap doesn't describe the edge.", "Some polarisation reaches 1 per μm at 2.85 eV, and at 3.21 eV all of them do, a spread of 0.36 eV. The first polarisation lies at 42° from a and the last at 37° from c, 81° apart.", "Up to 10 eV, the mean ε₂, smoothed by 0.1 eV, has peaks of 11 at 3.0 eV and 0.32 at 3.8 eV.", "The mean indices, the absorption, its onsets and the efficiency are from n and k averaged over the three principal polarisations, whose permittivities are the eigenvalues of the complex tensor. The electronic permittivity is the mean of those eigenvalues in the static limit, and so needn't be the mean index squared.", "Sunlight (AM1.5G) offers 2.8 mA/cm² above the band gap of 2.85 eV, of which a film 500 nm thick on a mirror, with no reflection at its front, absorbs 2.8. With only the radiative loss of a perfect absorber with that gap, a film's efficiency would be 6.5%.", "Part of the solar current comes from photon energies at which a polarisation has a negative ε₁, and a flat face would reflect over 90% of its light. Leaving those k out would lower the efficiency from 6.5 to 5.1%.", "The remaining notes are on the crystal's structure and ground state.", "The crystal's relaxation began in space group R-3m with 10 atoms in the primitive cell, and didn't keep that symmetry.", "The magnetic order is undecided, since the lowest states are too close to rank with confidence.", "The gap depends on the order: in r²SCAN and on the same k-points, another state, with a net moment of 1.0 μB per formula unit, has a gap that is 0.16 eV narrower.", "Against the structure on which the magnetic orders were first compared, the lowest one's relaxation strains the crystal by up to 8.3% and shifts atoms by up to 0.55 Å."]}, "run_times": {"this_property": ["HSE06 single point with band energies (20 atoms, 30 k-points, bands at 6 k-points, spin-polarised): 32 s on 16 vCPUs (AMD EPYC).", "r²SCAN single point with independent-particle optics (20 atoms, 392 k-points, 171 bands, k·p interpolation between the k-points, spin-polarised): 2.3 min on 16 vCPUs (AMD EPYC).", "r²SCAN single point with independent-particle optics (20 atoms, 392 k-points, 1 k-point for the optics, 60 empty bands, spin-polarised): 54 s on 16 vCPUs (AMD EPYC).", "Together these used 60 vCPU-minutes."]}}